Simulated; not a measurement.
{"material": "perovskite BaSnO₃, as a (001) film at 0% biaxial strain", "wanted": "its permittivity, soft modes and gap, as a capacitor's dielectric", "series": ["perovskite BaMO₃, as a (001) film at 0% biaxial strain: M changes", "perovskite BaSnO₃, as a (001) film under biaxial strain: the strain changes", "perovskite BaSnO₃, as a (hkl) film at 0% biaxial strain: the film's plane changes", "perovskite ASnO₃, as a (001) film at 0% biaxial strain: A changes"], "method": "Plane-wave PAW DFT in VASP 6.6.1 (a patched build, r10), at 0 K and without spin, in a neutral periodic cell, Ba₄Sn₄O₁₂. It has a cutoff of 600 eV, mostly the GW potentials, a correction for Pulay stress, and 16 k-points, moved a quarter of a step off Γ. The learned potential PET-MAD searched for distortions from 34 shaken starts, in 2 orientations, and PBEsol relaxed its lowest minimum. Each functional relaxed the atoms and the lattice itself, and went on downhill wherever a vibration at Γ was unstable, alone or with a strain, whose stiffness was taken from the learned potential. So only distortions with this cell's period were tried. The film is a bulk cell with no surfaces, which can stretch and shear out of its plane. Its strain is counted from the stress-free cell's lattice in the same functional, made cubic at its own volume, and is positive in tension. Force constants are by central differences: along all 57 directions in PBEsol, and along the soft and polar ones (10 in r²SCAN+rVV10 and 12 in the LDA) in the others, with PBEsol's between the rest. Optical permittivities and Born charges are by perturbation theory, which VASP doesn't have for meta-GGAs. So each permittivity that is labelled r²SCAN+rVV10 has that functional's structure and forces, but PBEsol's optical part and Born charges on that structure. For fields of 1 MV/cm, the atoms are relaxed at fixed strain under the field's forces on their zero-field Born charges, with the symmetry that the field leaves. Gaps are on a finer mesh through Γ. A hybrid's is for the r²SCAN+rVV10 structure, as PBEsol's gap there plus the hybrid's change from it on a coarse mesh. The dielectric-dependent hybrid is PBE0 with its share of exact exchange set to 1 over PBEsol's mean optical permittivity there. G₀W₀'s gap is likewise PBEsol's plus its change, from PBEsol's orbitals in the primitive cell, with full-frequency screening and the basis extrapolated from cutoffs of 250 and 400 eV. ", "definitions": "Permittivities are relative and at fixed strain, for one domain with classical ions at 0 K, and have no part from moving walls, hopping defects or carriers. a, b and c are the conventional axes of the ideal perovskite structure, as this cell deforms them. Where it shears them, values along a, b and c are along the three perpendicular directions that lie nearest to them. A mean is a third of the trace. A numerical range is for every force constant being 0.1 eV/Å² stiffer or softer, and a permittivity is given as over a value where a direction that carries a dipole is too flat to resolve. The permittivity between two fields is the change in electric displacement over the change in field, each applied to the relaxed cell. An axis's soft mode is the lowest transverse vibration that gives at least a tenth of the ions' permittivity along it, or else the one that gives most. Where several give about a tenth, a slight change in the forces can change which that is. Even with no strain, a film's plane can split equal vibrations, and so their share. Vibrations within 5 per cm of each other count as one. A negative frequency is an imaginary one. A polar distortion is one that allows a polarisation which the ions on their ideal sites wouldn't, and may be only a dopant's off-centring. Shifts are from the nearest ideal sites, less the anions' mean shift. Their polarisation has no part from the electrons, and includes that of the atoms that move around a dopant or vacancy, which isn't ferroelectricity. Space groups hold within 0.012 Å, and coordinations are Hoppe's effective ones. A cell's framework is the bonds of the cations on Sn's sites, up to 1.3 times each one's mean length. The cell counts as its phase while it keeps most of the ideal framework's bonds, gains few others, and keeps roughly its shape, so it may be tilted, distorted, or rebuilt around a dopant.", "known_errors": ["Against measurements, where the first method is judged by marks that were set beforehand. In these checks alone, a cell with any polar distortion counts as having a 1/ε of 0, since none of the measured crystals is ferroelectric.", "1/ε of zirconates, hafnates, scandates and like perovskites at room temperature, in r²SCAN+rVV10, PBEsol and the LDA: 22 values are off by a mean 10%, 13% and 11%, or with signs −2.5%, −8% and −2.3% (mark 20%). That passes.", "1/ε between undoped oxides or their axes, in r²SCAN+rVV10, PBEsol and the LDA: 20 changes are off by 23%, 24% and 26% of their mean size (mark 50%); the sign is right in 20, 20 and 20 of 20 (mark 80%). That passes. Scored again afterwards, with each polar cell's own permittivity: 20 changes are off by 24%, 26% and 26% of their mean size; the sign is right in 20, 19 and 20 of 20.", "Anatase's soft mode under strain, with no measurement on strained rutile, in r²SCAN+rVV10, PBEsol and the LDA: 3 changes are off by 113%, 121% and 62% of their mean size (mark 50%); the sign is right in 3, 3 and 3 of 3 (mark 100%). That misses.", "The permittivity in a field has no check against measurements for such oxides.", "Undoped oxides' soft modes at room temperature, in r²SCAN+rVV10, PBEsol and the LDA: 11 values are off by a mean 17%, 27% and 15%, or with signs −14%, −27% and −9% (mark 15%). That misses.", "Lattice constants from rutile to RuO₂, IrO₂ and SnO₂, in r²SCAN+rVV10, PBEsol and the LDA: 6 changes are off by 10%, 17% and 16% of their mean size (mark 20%); the sign is right in 6, 6 and 6 of 6 (mark 100%). That passes.", "Undoped oxides' lattice constants at room temperature, in r²SCAN+rVV10, PBEsol and the LDA: 12 values are off by a mean 0.2%, 0.3% and 1.2%, or with signs −0.2%, −0.3% and −1.2% (mark 0.5%). That passes.", "Undoped oxides' optical permittivity, which for the first method is PBEsol's on its structure, in r²SCAN+rVV10, PBEsol and the LDA: 7 values are off by a mean 15%, 16% and 15%, or with signs 15%, 16% and 15% (mark 10%). That misses.", "Undoped oxides' gaps, mostly optical ones, in HSE06, the dielectric-dependent hybrid, r²SCAN+rVV10, PBEsol and the LDA: 18 values are off by a mean 8%, 6%, 29%, 42% and 40%, or with signs −2.6%, 3.0%, −29%, −42% and −40% (mark 10%); 11 changes are off by 38%, 20%, 38%, 48% and 43% of their mean size (mark 50%); the sign is right in 10, 11, 10, 9 and 10 of 11 (mark 80%). That passes.", "A ferroelectric cell's permittivity is that of one frozen domain. So a dopant or strain that makes it more polar can lower it here, and yet raise it at room temperature, by bringing the Curie point nearer. No such permittivity has a check against measurements.", "A finer k-mesh moved a soft mode's force constant by up to 0.1 eV/Å² in rutile, anatase and SrTiO₃, which is about 3% of a permittivity of 100, and 30% of one of 1,000. Equivalent axes can differ by as much. Four cases were repeated whole on finer meshes, which moved their gaps by under 1%.", "In the first 63 repeats in Quantum ESPRESSO, with other potentials, PBEsol's 1/ε differed by a median 3%. Soft crystals differed more: KTaO₃'s permittivity was about 330 here and 2,500 there, and BaO's 109 and 75.", "The learned potential slightly favours polar forms. Of the first 135 cells that were searched again from another seed, two ended lower, by 1 and 4 meV per formula unit. "], "doubts": ["Some of these results are doubtful; see the notes after them."], "static_permittivity_normal_to_the_film": {"r²SCAN+rVV10": 18.3, "PBEsol": 21.7, "LDA": 20.5}, "static_permittivity_along_a_b_c": {"r²SCAN+rVV10": [18.3, 18.3, 18.3], "PBEsol": [21.8, 21.0, 21.7], "LDA": [20.5, 20.2, 20.5]}, "mean_static_permittivity": {"r²SCAN+rVV10": 18.3, "PBEsol": 21.5, "LDA": 20.4}, "optical_permittivity_along_a_b_c": {"PBEsol on the r²SCAN+rVV10 structure": [4.95, 4.95, 4.95], "PBEsol": [4.99, 4.97, 4.99], "LDA": [4.78, 4.78, 4.78]}, "normal to the film": {"static_permittivity's_numerical_range": {"r²SCAN+rVV10": [18.1, 18.6], "PBEsol": [21.3, 22.1], "LDA": [20.1, 20.9]}, "permittivity_between_fields_of_±1_MV_per_cm": {"r²SCAN+rVV10": 18.3, "PBEsol": 21.6, "LDA": 20.5}, "polarisation_gained_in_each_field_uC_per_cm2": {"r²SCAN+rVV10": [1.53, 1.53], "PBEsol": [1.83, 1.83], "LDA": [1.73, 1.73]}, "energy_stored_in_each_field_J_per_cm3": {"r²SCAN+rVV10": [0.76, 0.76], "PBEsol": [0.91, 0.91], "LDA": [0.86, 0.86]}}, "soft_mode_along_a_b_c_per_cm": {"r²SCAN+rVV10": [135, 135, 135], "PBEsol": [124, 126, 124], "LDA": [130, 131, 130]}, "its_share_of_the_ions'_permittivity": {"r²SCAN+rVV10": [0.33, 0.33, 0.33], "PBEsol": [0.38, 0.36, 0.39], "LDA": [0.37, 0.36, 0.37]}, "the_cell's_lowest_and_highest_optical_vibration_per_cm": {"PBEsol": [-24, 736]}, "gap_eV": {"r²SCAN+rVV10": 1.62, "PBEsol": 0.96, "LDA": 1.21, "HSE06": 2.63, "dielectric-dependent hybrid": 2.9, "G₀W₀": 2.7}, "dielectric-dependent_hybrid's_share_of_exact_exchange": 0.202, "space_group": {"r²SCAN+rVV10": "Pm-3m", "PBEsol": "I4/mcm", "LDA": "I4/mcm"}, "a_b_c_A": {"r²SCAN+rVV10": [4.121, 4.121, 4.121], "PBEsol": [4.122, 4.122, 4.12], "LDA": [4.085, 4.085, 4.084]}, "angles_deg": {"r²SCAN+rVV10": [90.0, 90.0, 90.0], "PBEsol": [90.0, 90.0, 90.0], "LDA": [90.0, 90.0, 90.0]}, "volume_per_formula_unit_A3": {"r²SCAN+rVV10": 69.98, "PBEsol": 70.02, "LDA": 68.16}, "mean_polar_shift_of_Sn_along_a_b_c_A": {"r²SCAN+rVV10": [0.0, 0.0, 0.0], "PBEsol": [0.0, 0.0, 0.0], "LDA": [0.0, 0.0, 0.0]}, "mean_angle_at_the_anions_that_join_octahedra_deg": {"r²SCAN+rVV10": 180.0, "PBEsol": 175.8, "LDA": 176.9}, "saddles_that_it_left": {"PBEsol": ["Pm-3m, with a vibration of 55i per cm, for a gain of 0.97 meV per formula unit"]}, "as_a_film": {"normal_along_a_b_c": [0.0, 0.0, 1.0], "mean_stress_in_the_plane_GPa": {"r²SCAN+rVV10": 0.0, "PBEsol": -0.1, "LDA": -0.1}, "energy_over_the_stress-free_cell_meV_per_formula_unit": {"r²SCAN+rVV10": 0.0, "PBEsol": 0.2, "LDA": 0.1}}, "what_explains_them_in_r²SCAN+rVV10": {"by_element": {"Ba": {"mean_bond_A": 2.914, "shortest_bond_A": 2.914, "coordination": 12.0, "largest_shift_A": 0.0, "mean_PBEsol_born_charge_along_a_b_c_e": [2.77, 2.77, 2.78]}, "Sn": {"mean_bond_A": 2.06, "shortest_bond_A": 2.06, "coordination": 6.0, "largest_shift_A": 0.0, "mean_PBEsol_born_charge_along_a_b_c_e": [4.44, 4.44, 4.44]}, "O": {"largest_shift_A": 0.0, "mean_PBEsol_born_charge_along_a_b_c_e": [-2.4, -2.4, -2.41]}}, "framework's_bonds": {"ideal": 24, "lost": 0, "new": 0}, "valence_edge": {"over_the_mean_potential_at_the_oxygen_cores_eV": 121.89, "elements'_shares": {"O": 0.99}}, "conduction_edge": {"over_the_mean_potential_at_the_oxygen_cores_eV": 123.51, "elements'_shares": {"Sn": 0.7, "O": 0.29}}}, "changes": {"from": "perovskite BaSnO₃, stress-free", "1000 over the mean static permittivity": {"r²SCAN+rVV10": 0.0, "PBEsol": -0.3, "LDA": -0.2, "methods_agree_on_the_sign": "too close to tell"}, "the gap, in eV": {"r²SCAN+rVV10": 0.0, "PBEsol": -0.01, "LDA": -0.01, "HSE06": 0.0, "dielectric-dependent hybrid": 0.0, "G₀W₀": 0.0, "methods_agree_on_the_sign": "too close to tell"}}, "r²SCAN+rVV10_structure": {"cell_A": [[4.121, 0.0, 4.121], [-4.121, 0.0, 4.121], [0.0, -8.242, 0.0]], "fractional_positions": {"Ba": "0.0000 0.0000 0.5000; 0.0000 0.0000 0.0000; 0.5000 0.5000 0.5000; 0.5000 0.5000 0.0000", "Sn": "0.0000 0.5000 0.7500; 0.0000 0.5000 0.2500; 0.5000 0.0000 0.7500; 0.5000 0.0000 0.2500", "O": "0.0000 0.5000 0.5000; 0.0000 0.5000 0.0000; 0.2500 0.2500 0.7500; 0.5000 0.0000 0.5000; 0.2500 0.2500 0.2500; 0.5000 0.0000 0.0000; 0.2500 0.7500 0.7500; 0.2500 0.7500 0.2500; 0.7500 0.2500 0.7500; 0.7500 0.7500 0.7500; 0.7500 0.2500 0.2500; 0.7500 0.7500 0.2500"}}, "notes_on_the_results": {"doubts": ["In PBEsol and the LDA a vibration is so flat that the space group, and the directions of any tilts or polarisation, aren't settled.", "In PBEsol the gap is under 1 eV, where a functional's error in it weighs heavily on the permittivity."]}, "run_times": ["a search with the learned potential PET-MAD, 2 runs (20 atoms): 62 to 73 s each on 16 vCPUs (AMD EPYC).", "PBEsol relaxation in VASP, 6 runs (20 atoms): 123 to 456 s each on 16 vCPUs (AMD EPYC, Intel Xeon).", "PBEsol forces on displaced atoms in VASP, 4 runs (20 atoms): 578 to 1,031 s each on 16 vCPUs (AMD EPYC).", "r²SCAN+rVV10 relaxation in VASP, 2 runs (20 atoms): 1,562 to 1,662 s each on 16 vCPUs (AMD EPYC).", "PBEsol permittivity and Born charges by perturbation theory in VASP, 3 runs (20 atoms): 871 to 1,086 s each on 16 vCPUs (AMD EPYC).", "r²SCAN+rVV10 forces on displaced atoms in VASP, 4 runs (20 atoms): 588 to 1,218 s each on 16 vCPUs (AMD EPYC).", "r²SCAN+rVV10 relaxation under constant forces in VASP (20 atoms): 592 s on 16 vCPUs (AMD EPYC).", "r²SCAN+rVV10 levels on a fine mesh in VASP (20 atoms): 420 s on 16 vCPUs (AMD EPYC).", "PBEsol relaxation under constant forces in VASP (20 atoms): 125 s on 16 vCPUs (AMD EPYC).", "PBEsol levels on a fine mesh in VASP, 3 runs (20 atoms): 127 to 202 s each on 16 vCPUs (AMD EPYC, Intel Xeon).", "LDA relaxation in VASP, 2 runs (20 atoms): 163 to 349 s each on 16 vCPUs (AMD EPYC).", "LDA forces on displaced atoms in VASP, 2 runs (20 atoms): 418 to 438 s each on 16 vCPUs (AMD EPYC).", "LDA permittivity and Born charges by perturbation theory in VASP (20 atoms): 1,101 s on 16 vCPUs (AMD EPYC).", "LDA relaxation under constant forces in VASP (20 atoms): 393 s on 16 vCPUs (AMD EPYC).", "LDA levels on a fine mesh in VASP (20 atoms): 144 s on 16 vCPUs (AMD EPYC).", "HSE06 single point in VASP, 2 runs (20 atoms): 428 to 479 s each on 32 vCPUs (AMD EPYC).", "dielectric-dependent hybrid single point in VASP (20 atoms): 539 s on 32 vCPUs (AMD EPYC).", "PBEsol levels corrected by G₀W₀ in VASP (5 atoms): 520 s on 32 vCPUs (AMD EPYC)."]}